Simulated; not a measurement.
{"formula": "CdBeS2", "space_group": "I-42d", "property": "piezoelectric response", "method": {"name": "r²SCAN, from the Berry phases and stresses of strained cells, the Born charges and the vibrations at Γ, at 0 K", "program": "dft", "known_error": "In our tests of r²SCAN on three crystals like wurtzite, d₃₃ was 2 to 20% from the measured one, and a soft crystal's coefficients, or those whose electrons' and atoms' parts largely cancel, can be much further off."}, "notes": ["The coefficients are the independent ones of one domain, in Voigt's notation, with x along a and y in the plane of a and b. e is for a held strain, and d for a free crystal.", "The remaining notes are on the crystal's structure and ground state.", "The gap in r²SCAN is typically 20 to 30% too narrow, by our tests."], "caution": "Some of these results are doubtful; see the notes after them.", "structure": {"cell": {"a": 5.47, "c": 10.183}, "sites": [["Cd", "4a", 0, 0, 0], ["Be", "4b", 0, 0, 0.5], ["S", "8d", 0.3137, 0.25, 0.125]], "relaxed_in": "r²SCAN", "starting_structure": "a calculated one from the Alexandria database"}, "values": {"largest_longitudinal_e_C_per_m2": 0.2, "largest_longitudinal_d_pC_per_N": 2.1, "largest_shear_d_pC_per_N": 3.8, "size_of_hydrostatic_d_pC_per_N": 0.0, "largest_longitudinal_g_mV_m_per_N": 26.9, "largest_thickness_coupling_k2_percent": 0.4, "largest_shear_thickness_coupling_k2_percent": 0.8, "largest_clamped_film_e31f_C_per_m2": 0.18, "largest_harvesting_figure_GPa": 0.4, "e_C_per_m2": {"e14": 0.17, "e36": 0.18}, "d_pC_per_N": {"d14": 3.6, "d36": 3.8}, "elastic_constants_GPa": {"C11": 117, "C12": 62.3, "C13": 61.5, "C33": 91.5, "C44": 47.3, "C66": 46.1}}, "ground_state": {"method": "r²SCAN", "program": "dft", "energy_above_hull_meV_per_atom": 36, "magnetic_order": "none"}, "notes_on_the_results": {"notes": ["The longitudinal e is largest in size along (x, y, z) = (0.58, 0.58, 0.58), at +0.20 C/m². Of that, −0.71 comes from the electrons with the atoms held, and +0.91 from the atoms' shifts.", "A plate's most nearly longitudinal thickness vibration has a coupling k² of up to 0.4%, with the plate's normal along (x, y, z) = (0.57, 0.57, 0.59). Along it, the static permittivity with the cell held is 8.9, and the stiffness against stretching is 140 GPa. A shear thickness vibration's k² is up to 0.8%, with the normal along (x, y, z) = (0.71, 0.00, 0.70). Its motion is along (x, y, z) = (0.00, 1.00, 0.00), with an e of 0.17 C/m² in size and a stiffness at zero field of 46.7 GPa. The static permittivity along that normal is 8.9.", "In a film that its substrate holds in the plane, the transverse coefficient e₃₁,f, which is the charge on its faces for a stretch in the plane, is up to 0.18 C/m² in size, with the film's normal along c. With that normal, e₃₁,f is −0.18 C/m² for a stretch along (x, y, z) = (0.71, −0.71, 0.00), against +0.18 for one across that. Of the −0.18, +0.66 comes from the electrons with the atoms held, and −0.84 from the atoms' shifts, to which the vibration at 122 cm⁻¹ (50% S, 35% Cd and 14% Be, by kinetic energy) gives −0.46. The harvesting figure e₃₁,f²/ε is up to 0.4 GPa, with the normal along (x, y, z) = (0.55, 0.55, 0.63), where the film's relative permittivity is 8.9.", "In size, the largest longitudinal d is 2.1 pC/N, along (x, y, z) = (0.58, 0.58, 0.58). The largest voltage coefficient g of a plate with electrodes on its faces, which is d over the free crystal's permittivity, both along its normal, is 26.9 mV m/N, along (x, y, z) = (0.58, 0.58, 0.58). The largest shear coefficient of any cut is 3.8 pC/N in size, with the field along c, and the shear in the plane normal to the field. The crystal isn't polar, so an equal pressure on all sides gives no polarisation.", "The electrons' and the atoms' parts largely cancel, so e and the figures that follow from it are rough."]}, "run_times": {"this_property": ["r²SCAN DFPT Γ-point phonons, permittivity and Born charges with their ground state (8 atoms, 5×5×5 k-mesh, further k-points of its own for the field's response): 19 s on 16 vCPUs (AMD EPYC).", "r²SCAN single point with Berry-phase polarisation, 5 runs (8 atoms, 5×5×5 k-mesh): 12 to 18 s each on 4 vCPUs (AMD EPYC), summing to 74 s.", "Together these used 10 vCPU-minutes."]}}